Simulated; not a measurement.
{"formula": "CaLa2GaN", "space_group": "P4/mmm", "property": "electric field gradients and quadrupole couplings", "method": {"name": "r²SCAN+rVV10", "program": "dft", "known_error": "In our tests on 74 crystals, 83 quadrupole couplings of various elements lay typically 10% from the measured ones, and within 25% four times in five, though small ones can be far off."}, "notes": ["The gradients are for atoms at rest. Vzz is the tensor's principal value of largest size. A coupling is the size of eQVzz/h, for the isotope's tabulated quadrupole moment Q (Stone, IAEA, INDC(NDS)-0833, 2021)."], "caution": "Some of these results are doubtful; see the notes after them.", "structure": {"cell": {"a": 5.063, "c": 4.819}, "sites": [["Ca", "1a", 0, 0, 0], ["La", "2e", 0, 0.5, 0.5], ["Ga", "1c", 0.5, 0.5, 0], ["N", "1b", 0, 0, 0.5]], "relaxed_in": "r²SCAN+rVV10", "starting_structure": "a calculated one from the Alexandria database"}, "values": {"sites": {"Ca": {"Vzz_1e21_V_per_m2": -7.46, "asymmetry": 0.0, "isotope": "43Ca", "quadrupole_coupling_size_MHz": 7.36, "highest_NQR_line_MHz": 1.58}, "La": {"Vzz_1e21_V_per_m2": -26.2, "asymmetry": 0.18, "isotope": "139La", "quadrupole_coupling_size_MHz": 131, "highest_NQR_line_MHz": 27.9}, "Ga": {"Vzz_1e21_V_per_m2": 0.6, "asymmetry": 0.0, "Vzz_axis": "along c", "isotope": "69Ga", "quadrupole_coupling_size_MHz": 2.47, "highest_NQR_line_MHz": 1.24}, "N": {"Vzz_1e21_V_per_m2": 1.65, "asymmetry": 0.0, "isotope": "14N", "quadrupole_coupling_size_MHz": 0.818, "highest_NQR_line_MHz": 0.613}}}, "ground_state": {"method": "r²SCAN+rVV10", "program": "dft", "energy_above_hull_meV_per_atom": 0, "magnetic_order": "none"}, "notes_on_the_results": {"notes": ["By Löwdin's projections, Ga's p orbital along the axis of Vzz holds 0.81 electrons, and the two across it 0.90 each on average. These counts move charge from anions to cations, so they compare only between sites with like neighbours, and to about 0.03 electron. In our tests an imbalance of under 0.2 electron followed the gradient poorly.", "At Ca, La and N, a coarser mesh of k-points may change the gradient by up to a quarter, or by 0.04 × 10²¹ V/m² where it is small."]}, "run_times": {"this_property": ["r²SCAN+rVV10 single point with electric field gradients (5 atoms, 3,168 k-points): 12 s on 16 vCPUs (AMD EPYC).", "r²SCAN+rVV10 single point with electric field gradients (5 atoms, 1,458 k-points): 20 s on 4 vCPUs (AMD EPYC).", "r²SCAN+rVV10 single point (5 atoms, 686 k-points): 19 s on 4 vCPUs (AMD EPYC).", "Together these used 5.8 vCPU-minutes."]}}